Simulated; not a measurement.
{"material": "ScPd₃ on β-Ga₂O₃(100)", "family": "contacts to zinc oxide and gallium oxide", "design": {"semiconductor": "beta-Ga2O3", "face": "(100)", "contact": "ScPd3"}, "name": "ScPd₃ on β-Ga₂O₃(100)", "semiconductor": "beta-Ga2O3", "semiconductor_face": "(100)", "contact": "ScPd3", "contact_structure": "relaxed from COD 1523568", "contact_space_group": "Pm-3m", "spin": "none, so any magnetic order is left out", "terminating_element": null, "segregated_element": null, "method": "Periodic cells of alternating semiconductor and contact, each with two interfaces and its own orientation of the contact, which takes the strain. The learned potential PET-MAD chose each cell's endings and arrangement. The DFT code then relaxed all but the semiconductor's middle in r²SCAN (PAW, 480 eV). A barrier joins r²SCAN's Fermi level to the bulk's HSE06 band edges through the electrostatic potential in that middle. It and the interface energy are means of the cell's two interfaces. The interface energy is against the bulk semiconductor and the strained contact, whose strain energy is the learned potential's, at the chemical potentials given, which are in the middle of any range that is left free, and against the pure element for any added atoms. That with no reservoir has each cell at the potentials that favour it least, of those that the two crystals allow. A relaxation has settled once its forces are under 0.12 eV/Å and the next step promises under 0.03 eV, or once they are under 0.35 eV/Å and two steps have gained under 0.03 eV.", "check_against_measurements": {"summary": "This method failed its comparison with measurements on such contacts. Against published electron barriers of 28 contacts on ZnO and β-Ga₂O₃, it was 0.57 eV off (root mean square), and 0.28 eV too low on average. The difference between two contacts was 0.75 eV off, which is worse than the 0.25 eV of predicting none, as it makes barriers vary with the metal far more than measured ones do. Compounds and interface energies are unchecked. That comparison came before the search was made to favour stoichiometric faces, and a rerun of most of its cases was still worse than predicting none. The calculated gaps of ZnO and β-Ga₂O₃ are only 2.50 and 4.19 eV, against a measured 3.35 (as quoted in Allen's thesis, University of Canterbury, 2008) and 4.88 (as quoted by Mock et al., Physical Review B 96, 245205, 2017), so hole barriers are probably too low. So these values are this method's, and aren't known to be a real contact's.", "properties": {}}, "notes": ["every interface is clean and at 0 K; the search lets the outer 3 to 4 Å of each crystal mix, which for a reactive metal can take up most or all of the contact, as that may be only 11 Å thick", "the search is short and can miss the lowest arrangement, and the barriers have no image lowering or band bending", "the k-mesh is shifted to leave out the zone's centre, so states at a band's very edge aren't sampled; a negative barrier means that the Fermi level lies in the band, and its size is rough", "in choosing the cells, any more or less O than a stoichiometric face has was priced at whichever end of the semiconductor's range of chemical potentials favours it least"], "caution": "Some of these results are doubtful; see the notes after them.", "electron_barrier_eV": 0.52, "hole_barrier_eV": 3.67, "hse06_band_gap_eV": 4.19, "interface_energy_J_per_m2": -0.97, "interface_energy_with_no_reservoir_J_per_m2": 0.03, "values_are": "means over the cells", "cells_without_a_result": 0, "barrier_standard_error_eV": 0.27, "barrier_standard_error_is": "from the 0.27 eV by which such a contact's cells usually scatter", "chemical_potentials_against_the_elements_eV": {"Ga": -2.61, "O": -1.74, "Sc": -1.77, "Pd": -0.59}, "cells": [{"contact_face": "(110)", "contact_strains_percent": [3.4, 1.9], "area_angstrom2": 70.6, "formula": "Ga74O112Pd39Sc17", "electron_barrier_eV": 0.52, "hole_barrier_eV": 3.67, "interface_energy_J_per_m2": -0.97, "k_mesh": [6, 2, 1], "largest_force_eV_per_angstrom": 0.138, "relaxation_settled": true, "thickest_mixed_layer_angstrom": 3.5, "contact_atoms": 56, "contact_atoms_over_3.6_angstrom_from_the_semiconductors": 22, "structure_from_the_learned_potential": {"lattice_angstrom": [[0.0, 5.808, 0.0], [-12.153, 0.0, 0.0], [-3.582, 1.298, 41.595]], "species": ["Sc", "Pd", "Sc", "Pd", "Sc", "Pd", "Pd", "Pd", "Pd", "Pd", "Pd", "Pd", "Ga", "Pd", "Pd", "Ga", "Pd", "Ga", "Ga", "Ga", "O", "O", "Sc", "O", "Sc", "Sc", "O", "O", "Sc", "O", "O", "O", "O", "O", "O", "Ga", "O", "O", "Ga", "O", "O", "O", "Ga", "Ga", "Ga", "Ga", "Ga", "Ga", "O", "O", "O", "O", "O", "O", "O", "O", "Ga", "Ga", "Ga", "Ga", "Ga", "Ga", "Ga", "Ga", "O", "O", "O", "O", "O", "O", "O", "O", "O", "O", "O", "O", "O", "O", "O", "O", "Ga", "Ga", "Ga", "Ga", "Ga", "Ga", "Ga", "Ga", "O", "O", "O", "O", "O", "O", "O", "O", "Ga", "Ga", "Ga", "Ga", "Ga", "Ga", "Ga", "Ga", "O", "O", "O", "O", "O", "O", "O", "O", "O", "O", "O", "O", "O", "O", "O", "O", "Ga", "Ga", "Ga", "Ga", "Ga", "Ga", "Ga", "Ga", "O", "O", "O", "O", "O", "O", "O", "O", "Ga", "Ga", "Ga", "Ga", "Ga", "Ga", "Ga", "Ga", "O", "O", "O", "O", "O", "O", "O", "O", "O", "O", "O", "O", "O", "O", "O", "O", "Ga", "Ga", "Ga", "Ga", "Ga", "Ga", "Ga", "Ga", "O", "O", "O", "O", "O", "O", "O", "O", "Ga", "Ga", "Ga", "Ga", "Ga", "Ga", "O", "Ga", "O", "Ga", "O", "O", "O", "O", "O", "O", "O", "O", "O", "O", "Ga", "O", "O", "Sc", "O", "Sc", "Sc", "O", "Sc", "Ga", "Ga", "Pd", "Pd", "Ga", "Pd", "Pd", "Pd", "Pd", "Pd", "Pd", "Pd", "Ga", "Pd", "Pd", "Pd", "Sc", "Sc", "Sc", "Pd", "Pd", "Pd", "Pd", "Pd", "Pd", "Pd", "Pd", "Pd", "Sc", "Sc", "Sc", "Pd", "Pd", "Pd", "Pd", "Pd", "Pd"], "cartesian_positions_angstrom": [[-9.715, 0.267, -18.262], [-5.666, 3.15, -18.218], [-1.566, 0.299, -18.191], [-1.56, 3.223, -18.184], [-5.677, 0.175, -18.009], [-9.664, 3.105, -18.11], [-11.57, 1.669, -16.719], [-3.672, 4.595, -16.654], [-7.878, 4.614, -16.685], [-11.419, 4.605, -16.574], [-7.59, 1.758, -16.677], [-3.981, 1.746, -16.396], [-5.778, 3.694, -15.794], [-1.538, 0.166, -15.675], [-1.534, 3.09, -15.56], [-9.43, 0.403, -15.449], [-9.692, 2.9, -15.185], [-6.015, 1.223, -14.851], [-11.932, 1.743, -14.21], [-3.01, 1.651, -14.114], [-9.133, 5.711, -13.67], [-6.082, 5.81, -13.492], [-7.643, 4.395, -13.329], [-12.143, 0.088, -13.321], [-1.506, 4.546, -13.092], [-4.566, 4.56, -13.07], [-5.981, 3.126, -13.87], [-3.066, 0.058, -13.147], [-10.63, 4.539, -13.01], [-9.122, 3.126, -12.881], [-12.152, 3.064, -12.848], [-3.088, 3.06, -12.861], [-7.438, 4.266, -11.155], [-4.654, 4.273, -11.033], [-1.544, 4.26, -11.008], [-9.117, 2.74, -10.962], [-7.54, 1.624, -10.974], [-10.627, 4.266, -10.968], [-6.097, 2.846, -10.664], [-4.617, 1.653, -10.936], [-10.633, 1.561, -10.946], [-1.535, 1.59, -10.925], [-3.037, 2.786, -10.862], [-12.155, 2.759, -10.867], [-7.564, 0.0, -10.067], [-4.577, 0.05, -9.993], [-1.528, 0.006, -9.981], [-10.624, 0.009, -9.941], [-6.09, 0.03, -8.98], [-9.057, 0.011, -9.011], [-3.062, 0.027, -8.989], [-9.09, 2.913, -8.984], [-0.01, 0.037, -8.969], [-6.079, 2.946, -8.814], [-3.056, 2.929, -8.927], [-12.156, 2.915, -8.944], [-7.641, 2.928, -7.827], [-10.617, 2.92, -7.917], [-4.53, 2.936, -7.804], [-1.517, 2.921, -7.881], [-6.086, 5.735, -7.023], [-9.111, 5.744, -7.036], [-3.033, 5.745, -7.024], [-12.15, 5.731, -7.03], [-10.622, 4.527, -7.03], [-4.552, 4.547, -6.954], [-1.521, 4.526, -6.998], [-7.607, 4.53, -6.953], [-10.62, 1.344, -6.92], [-4.552, 1.334, -6.882], [-7.606, 1.336, -6.884], [-1.523, 1.341, -6.9], [-3.028, 0.156, -5.054], [0.006, 0.151, -5.07], [-9.128, 0.154, -5.058], [-6.078, 0.157, -5.055], [-3.038, 2.77, -4.931], [0.0, 2.77, -4.931], [-9.115, 2.77, -4.931], [-6.076, 2.77, -4.931], [-1.519, 1.561, -4.864], [-10.634, 1.561, -4.864], [-7.596, 1.561, -4.864], [-4.557, 1.561, -4.864], [-3.038, 4.38, -4.054], [0.0, 4.38, -4.054], [-9.115, 4.38, -4.054], [-6.076, 4.38, -4.054], [-1.519, 4.423, -3.02], [-10.634, 4.423, -3.02], [-7.596, 4.423, -3.02], [-4.557, 4.423, -3.02], [-1.519, 1.426, -2.931], [-10.634, 1.426, -2.931], [-7.596, 1.426, -2.931], [-4.557, 1.426, -2.931], [0.0, 1.469, -1.897], [-9.115, 1.469, -1.897], [-6.076, 1.469, -1.897], [-3.038, 1.469, -1.897], [-1.519, 4.288, -1.087], [-10.634, 4.288, -1.087], [-7.596, 4.288, -1.087], [-4.557, 4.288, -1.087], [0.0, 3.079, -1.02], [-9.115, 3.079, -1.02], [-6.076, 3.079, -1.02], [-3.038, 3.079, -1.02], [0.0, 5.69, -0.913], [-9.115, 5.69, -0.913], [-6.076, 5.69, -0.913], [-3.038, 5.69, -0.913], [-1.519, 4.504, 0.913], [-10.634, 4.504, 0.913], [-7.596, 4.504, 0.913], [-4.557, 4.504, 0.913], [-1.519, 1.308, 1.02], [-10.634, 1.308, 1.02], [-7.596, 1.308, 1.02], [-4.557, 1.308, 1.02], [0.0, 0.099, 1.087], [-9.115, 0.099, 1.087], [-6.076, 0.099, 1.087], [-3.038, 0.099, 1.087], [-1.519, 2.918, 1.897], [-10.634, 2.918, 1.897], [-7.596, 2.918, 1.897], [-4.557, 2.918, 1.897], [0.0, 2.961, 2.931], [-9.115, 2.961, 2.931], [-6.076, 2.961, 2.931], [-3.038, 2.961, 2.931], [0.0, 5.772, 3.02], [-9.115, 5.772, 3.02], [-6.076, 5.772, 3.02], [-3.038, 5.772, 3.02], [-10.634, 0.006, 4.054], [-7.596, 0.006, 4.054], [-4.557, 0.006, 4.054], [-1.519, 0.006, 4.054], [0.0, 2.826, 4.864], [-9.115, 2.826, 4.864], [-6.076, 2.826, 4.864], [-3.038, 2.826, 4.864], [-10.634, 1.616, 4.931], [-7.596, 1.616, 4.931], [-4.557, 1.616, 4.931], [-1.519, 1.616, 4.931], [-10.624, 4.232, 5.063], [-7.593, 4.236, 5.076], [-4.572, 4.233, 5.064], [-1.517, 4.23, 5.058], [-3.047, 3.053, 6.881], [-12.145, 3.05, 6.893], [-9.114, 3.042, 6.914], [-6.074, 3.043, 6.925], [-3.049, 5.652, 6.964], [-9.114, 5.664, 7.011], [0.005, 5.647, 6.977], [-6.074, 5.662, 7.038], [-1.523, 4.454, 7.019], [-4.564, 4.448, 7.036], [-10.624, 4.449, 7.031], [-7.597, 4.456, 7.044], [-3.064, 1.458, 7.8], [-12.122, 1.454, 7.817], [-9.11, 1.462, 7.89], [-6.08, 1.466, 7.904], [-1.526, 1.462, 8.825], [-4.528, 1.478, 8.938], [-10.644, 1.446, 8.939], [-7.602, 1.457, 8.964], [-1.535, 4.345, 8.98], [-4.52, 4.355, 9.016], [-10.64, 4.356, 9.001], [-7.604, 4.356, 9.007], [-0.015, 4.314, 9.985], [-6.067, 4.356, 9.992], [-3.017, 4.433, 10.039], [-9.122, 4.379, 10.02], [-1.505, 1.508, 10.682], [-4.58, 1.53, 10.855], [-0.048, 2.72, 10.916], [-10.634, 1.582, 10.87], [-6.062, 2.77, 10.929], [-7.605, 1.614, 10.893], [-9.14, 2.791, 10.971], [-2.96, 0.213, 11.039], [-2.969, 2.82, 11.046], [-6.041, 0.108, 11.025], [-0.087, 0.091, 11.02], [-9.146, 0.122, 11.072], [-4.431, 1.426, 12.86], [-10.812, 1.306, 12.866], [-7.567, 1.343, 12.872], [-1.46, 1.405, 13.297], [-0.068, 5.659, 12.936], [-1.57, 4.454, 13.048], [-4.416, 4.402, 13.078], [-6.05, 5.67, 13.118], [-10.778, 4.443, 13.19], [-3.01, 2.968, 13.21], [-9.142, 5.693, 13.168], [-7.602, 4.382, 13.356], [-3.048, 0.032, 13.367], [-10.802, 2.807, 14.071], [-7.288, 2.712, 14.198], [-1.354, 4.618, 15.316], [-4.827, 4.335, 15.35], [-0.994, 1.492, 15.275], [-5.075, 1.496, 15.306], [-9.186, 1.607, 15.501], [-2.879, 2.589, 16.516], [-11.411, 3.021, 16.447], [-7.143, 0.089, 16.487], [-11.333, 0.107, 16.489], [-7.123, 3.069, 16.616], [-3.202, 5.689, 16.701], [-9.237, 4.48, 17.834], [-1.124, 4.462, 17.968], [-5.192, 4.509, 17.981], [-5.303, 1.608, 17.957], [-9.202, 1.556, 18.071], [-0.978, 1.507, 18.095], [-3.162, 0.184, 19.284], [-7.217, 0.098, 19.326], [-11.205, 0.069, 19.317], [-3.162, 3.041, 19.302], [-7.221, 3.041, 19.4], [-11.219, 3.022, 19.294], [-5.185, 1.564, 20.707], [-9.215, 1.561, 20.793], [-1.118, 1.57, 20.696], [-5.172, 4.465, 20.73], [-9.213, 4.474, 20.64], [-1.129, 4.464, 20.732], [-3.153, 3.014, 22.084], [-7.208, 2.981, 22.226], [-11.238, 2.998, 22.084], [-3.128, 0.1, 22.105], [-7.2, 0.096, 22.111], [-11.264, 0.098, 22.083]]}, "structure_relaxed_in_r2scan": {"lattice_angstrom": [[0.0, 5.808, 0.0], [-12.153, 0.0, 0.0], [-3.522, 1.481, 41.494]], "species": ["Sc", "Pd", "Sc", "Pd", "Sc", "Pd", "Pd", "Pd", "Pd", "Pd", "Pd", "Pd", "Ga", "Pd", "Pd", "Ga", "Pd", "Ga", "Ga", "Ga", "O", "O", "Sc", "O", "Sc", "Sc", "O", "O", "Sc", "O", "O", "O", "O", "O", "O", "Ga", "O", "O", "Ga", "O", "O", "O", "Ga", "Ga", "Ga", "Ga", "Ga", "Ga", "O", "O", "O", "O", "O", "O", "O", "O", "Ga", "Ga", "Ga", "Ga", "Ga", "Ga", "Ga", "Ga", "O", "O", "O", "O", "O", "O", "O", "O", "O", "O", "O", "O", "O", "O", "O", "O", "Ga", "Ga", "Ga", "Ga", "Ga", "Ga", "Ga", "Ga", "O", "O", "O", "O", "O", "O", "O", "O", "Ga", "Ga", "Ga", "Ga", "Ga", "Ga", "Ga", "Ga", "O", "O", "O", "O", "O", "O", "O", "O", "O", "O", "O", "O", "O", "O", "O", "O", "Ga", "Ga", "Ga", "Ga", "Ga", "Ga", "Ga", "Ga", "O", "O", "O", "O", "O", "O", "O", "O", "Ga", "Ga", "Ga", "Ga", "Ga", "Ga", "Ga", "Ga", "O", "O", "O", "O", "O", "O", "O", "O", "O", "O", "O", "O", "O", "O", "O", "O", "Ga", "Ga", "Ga", "Ga", "Ga", "Ga", "Ga", "Ga", "O", "O", "O", "O", "O", "O", "O", "O", "Ga", "Ga", "Ga", "Ga", "Ga", "Ga", "O", "Ga", "O", "Ga", "O", "O", "O", "O", "O", "O", "O", "O", "O", "O", "Ga", "O", "O", "Sc", "O", "Sc", "Sc", "O", "Sc", "Ga", "Ga", "Pd", "Pd", "Ga", "Pd", "Pd", "Pd", "Pd", "Pd", "Pd", "Pd", "Ga", "Pd", "Pd", "Pd", "Sc", "Sc", "Sc", "Pd", "Pd", "Pd", "Pd", "Pd", "Pd", "Pd", "Pd", "Pd", "Sc", "Sc", "Sc", "Pd", "Pd", "Pd", "Pd", "Pd", "Pd"], "cartesian_positions_angstrom": [[-9.718, 0.069, -18.212], [-5.706, 3.01, -18.098], [-1.585, 0.08, -18.155], [-1.6, 2.981, -18.139], [-5.686, 0.068, -18.222], [-9.654, 2.986, -17.995], [-11.605, 1.547, -16.675], [-3.984, 4.482, -16.423], [-7.669, 4.455, -16.58], [-11.465, 4.486, -16.519], [-7.614, 1.56, -16.658], [-3.945, 1.604, -16.414], [-5.855, 2.987, -15.47], [-1.652, 0.084, -15.674], [-1.589, 3.052, -15.54], [-9.48, 0.247, -15.46], [-9.696, 2.806, -15.194], [-5.878, 0.187, -15.429], [-12.004, 1.711, -14.211], [-3.046, 1.664, -14.093], [-9.164, 5.693, -13.664], [-6.062, 5.812, -13.599], [-7.614, 4.417, -13.294], [-12.145, 0.064, -13.284], [-1.513, 4.533, -13.116], [-4.585, 4.597, -13.042], [-5.976, 3.18, -13.59], [-3.029, 0.085, -13.103], [-10.626, 4.492, -13.041], [-9.112, 3.131, -12.83], [-12.164, 3.029, -12.82], [-3.096, 3.06, -12.814], [-7.437, 4.291, -11.104], [-4.647, 4.286, -10.981], [-1.541, 4.25, -10.984], [-9.12, 2.741, -10.968], [-7.542, 1.636, -10.915], [-10.642, 4.26, -10.953], [-6.092, 2.864, -10.695], [-4.614, 1.658, -10.881], [-10.635, 1.573, -10.893], [-1.534, 1.601, -10.869], [-3.036, 2.794, -10.868], [-12.157, 2.772, -10.869], [-7.566, 0.012, -10.031], [-4.576, 0.055, -9.962], [-1.527, -0.001, -9.979], [-10.632, 0.001, -9.944], [-6.089, 0.039, -8.936], [-9.072, 0.011, -8.978], [-3.054, 0.026, -8.955], [-9.094, 2.92, -8.956], [-0.012, 0.025, -8.943], [-6.082, 2.948, -8.813], [-3.054, 2.931, -8.903], [-12.156, 2.917, -8.917], [-7.635, 2.931, -7.833], [-10.619, 2.924, -7.911], [-4.538, 2.938, -7.814], [-1.518, 2.923, -7.879], [-6.085, 5.73, -7.013], [-9.114, 5.74, -7.032], [-3.032, 5.738, -7.019], [-12.151, 5.726, -7.025], [-10.624, 4.521, -6.985], [-4.554, 4.538, -6.922], [-1.522, 4.519, -6.956], [-7.607, 4.526, -6.923], [-10.623, 1.342, -6.894], [-4.553, 1.337, -6.862], [-7.606, 1.337, -6.863], [-1.524, 1.339, -6.876], [-3.031, 0.164, -5.027], [0.005, 0.159, -5.041], [-9.125, 0.163, -5.03], [-6.079, 0.164, -5.028], [-3.038, 2.77, -4.931], [0.0, 2.77, -4.931], [-9.115, 2.77, -4.931], [-6.076, 2.77, -4.931], [-1.519, 1.561, -4.864], [-10.634, 1.561, -4.864], [-7.596, 1.561, -4.864], [-4.557, 1.561, -4.864], [-3.038, 4.38, -4.054], [0.0, 4.38, -4.054], [-9.115, 4.38, -4.054], [-6.076, 4.38, -4.054], [-1.519, 4.423, -3.02], [-10.634, 4.423, -3.02], [-7.596, 4.423, -3.02], [-4.557, 4.423, -3.02], [-1.519, 1.426, -2.931], [-10.634, 1.426, -2.931], [-7.596, 1.426, -2.931], [-4.557, 1.426, -2.931], [0.0, 1.469, -1.897], [-9.115, 1.469, -1.897], [-6.076, 1.469, -1.897], [-3.038, 1.469, -1.897], [-1.519, 4.288, -1.087], [-10.634, 4.288, -1.087], [-7.596, 4.288, -1.087], [-4.557, 4.288, -1.087], [0.0, 3.079, -1.02], [-9.115, 3.079, -1.02], [-6.076, 3.079, -1.02], [-3.038, 3.079, -1.02], [0.0, 5.69, -0.913], [-9.115, 5.69, -0.913], [-6.076, 5.69, -0.913], [-3.038, 5.69, -0.913], [-1.519, 4.504, 0.913], [-10.634, 4.504, 0.913], [-7.596, 4.504, 0.913], [-4.557, 4.504, 0.913], [-1.519, 1.308, 1.02], [-10.634, 1.308, 1.02], [-7.596, 1.308, 1.02], [-4.557, 1.308, 1.02], [0.0, 0.099, 1.087], [-9.115, 0.099, 1.087], [-6.076, 0.099, 1.087], [-3.038, 0.099, 1.087], [-1.519, 2.918, 1.897], [-10.634, 2.918, 1.897], [-7.596, 2.918, 1.897], [-4.557, 2.918, 1.897], [0.0, 2.961, 2.931], [-9.115, 2.961, 2.931], [-6.076, 2.961, 2.931], [-3.038, 2.961, 2.931], [0.0, 5.772, 3.02], [-9.115, 5.772, 3.02], [-6.076, 5.772, 3.02], [-3.038, 5.772, 3.02], [-10.634, 0.006, 4.054], [-7.596, 0.006, 4.054], [-4.557, 0.006, 4.054], [-1.519, 0.006, 4.054], [0.0, 2.826, 4.864], [-9.115, 2.826, 4.864], [-6.076, 2.826, 4.864], [-3.038, 2.826, 4.864], [-10.634, 1.616, 4.931], [-7.596, 1.616, 4.931], [-4.557, 1.616, 4.931], [-1.519, 1.616, 4.931], [-10.633, 4.225, 5.033], [-7.595, 4.225, 5.035], [-4.563, 4.225, 5.032], [-1.516, 4.224, 5.03], [-3.039, 3.048, 6.86], [-12.151, 3.045, 6.875], [-9.115, 3.042, 6.876], [-6.079, 3.045, 6.88], [-3.041, 5.664, 6.933], [-9.113, 5.667, 6.95], [-0.0, 5.663, 6.951], [-6.077, 5.666, 6.965], [-1.521, 4.458, 7.018], [-4.559, 4.456, 7.024], [-10.63, 4.458, 7.024], [-7.598, 4.457, 7.03], [-3.042, 1.456, 7.831], [-12.147, 1.454, 7.858], [-9.113, 1.454, 7.868], [-6.084, 1.458, 7.872], [-1.53, 1.463, 8.875], [-4.546, 1.472, 8.888], [-10.633, 1.436, 8.905], [-7.601, 1.449, 8.915], [-1.536, 4.355, 8.945], [-4.542, 4.361, 8.958], [-10.629, 4.363, 8.955], [-7.602, 4.365, 8.965], [-0.009, 4.322, 9.957], [-6.069, 4.349, 9.976], [-3.034, 4.428, 9.999], [-9.119, 4.372, 10.0], [-1.506, 1.511, 10.813], [-4.576, 1.51, 10.829], [-0.014, 2.727, 10.837], [-10.634, 1.574, 10.859], [-6.063, 2.753, 10.872], [-7.598, 1.59, 10.874], [-9.126, 2.774, 10.909], [-3.028, 0.201, 10.954], [-3.028, 2.832, 10.976], [-6.055, 0.108, 10.981], [-0.034, 0.082, 10.973], [-9.122, 0.124, 11.024], [-4.444, 1.426, 12.826], [-10.789, 1.317, 12.828], [-7.56, 1.352, 12.83], [-1.525, 1.415, 12.852], [-0.074, 5.657, 12.911], [-1.599, 4.442, 12.948], [-4.404, 4.434, 13.029], [-6.025, 5.692, 13.111], [-10.756, 4.438, 13.096], [-3.011, 2.985, 13.143], [-9.137, 5.685, 13.143], [-7.591, 4.393, 13.281], [-3.019, 0.056, 13.344], [-10.797, 2.832, 14.041], [-7.299, 2.732, 14.167], [-1.189, 4.796, 15.219], [-4.868, 4.329, 15.288], [-0.858, 1.522, 15.305], [-4.999, 1.472, 15.298], [-9.155, 1.624, 15.436], [-2.78, 2.68, 16.374], [-11.36, 3.065, 16.418], [-7.12, 0.084, 16.465], [-11.231, 0.1, 16.522], [-7.079, 3.069, 16.566], [-3.169, 5.586, 16.65], [-9.173, 4.453, 17.811], [-1.091, 4.456, 17.918], [-5.139, 4.462, 17.924], [-5.273, 1.576, 17.919], [-9.147, 1.569, 18.004], [-0.964, 1.519, 18.092], [-3.123, 0.164, 19.238], [-7.162, 0.082, 19.298], [-11.166, 0.067, 19.279], [-3.109, 3.022, 19.242], [-7.157, 3.031, 19.34], [-11.185, 3.012, 19.248], [-5.132, 1.565, 20.66], [-9.179, 1.562, 20.667], [-1.083, 1.564, 20.659], [-5.126, 4.476, 20.678], [-9.175, 4.464, 20.622], [-1.081, 4.467, 20.673], [-3.094, 3.018, 22.036], [-7.167, 3.013, 22.135], [-11.222, 3.032, 22.024], [-3.087, 0.086, 22.067], [-7.157, 0.099, 22.098], [-11.232, 0.104, 22.041]]}}], "notes_on_the_results": {"notes": ["in cell 1 one or more of the contact's atoms have at least four O neighbours, as in their oxide, which the mixed layer's thickness can miss; the barrier is that of this reacted interface", "in its cell the two crystals have mixed, so the interface isn't abrupt: the barrier there is that of the mixed layer found, and not of the contact's own crystal and face, and the interface energy includes the heat of that reaction, as far as this thin cell and short search let it go", "the search could add or remove atoms at the chemical potentials given, as if from a reservoir, and the interface energy includes what that gained; had the two crystals been their only source, with pure elements left over, the same cells would give 0.03 J/m², or less if those elements reacted in turn", "the valence edge is the highest level on the k-mesh, without spin–orbit coupling, so the gap and the hole barrier may be a little over this method's converged values"]}, "run_times": ["structure search with the learned potential PET-MAD, 4 runs (147 to 242 atoms): 857 to 1,654 s each on 16 vCPUs (AMD EPYC, Intel Xeon).", "r²SCAN relaxation (242 atoms): 1,654 s on 16 vCPUs (AMD EPYC).", "r²SCAN single point (242 atoms): 415 s on 60 vCPUs (AMD EPYC)."]}